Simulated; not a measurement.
{"formula": "Ca2Ge", "space_group": "Pnma", "property": "point defect", "of": {"defect": "Y on Ca's site", "site": ["Ca", "4c", 0.1531, 0.25, 0.5757]}, "method": {"name": "r²SCAN supercell at one k-point, searched from several starting structures in PBEsol, corrected for its size, and set against HSE06's band edges", "program": "VASP 6.6.1, with our DFT code for the band edges and the permittivity, and pydefect 0.10.1 for the correction", "known_error": "Twenty donors' levels were 0.15 eV from measured ones on average, but the seven deeper than 0.1 eV were 0.4 off and the worst 1.4; formation energies were 0.5 eV off for Schottky and Frenkel pairs, nearly all in halides, and a like calculation of neutral oxygen vacancies was 0.8 eV off."}, "notes": ["Charges from +1 to −1 were calculated, in a supercell of 48 atoms whose images lie 11.8 Å apart. There, at one mean-value k-point, away from Γ, VASP relaxed eleven defect structures with PBEsol, and then, with r²SCAN, the best at each charge that the defect held. A relaxation stops, often at its first step in the second functional, once it is predicted to gain under 4 meV more in the first or 8 meV in the second, and that gain is counted. One that runs out of steps may have up to 50 meV left. The size correction (after Kumagai and Oba) uses a static permittivity of 23 to 27 by axis. Of two sites it is on the one that is lowest at a charge of +1, by 0.27 eV in PBEsol. Its other charges were started only there, and on another site its levels may differ.", "Only the nearest neighbours are listed, so longer bonds may be left out."], "caution": "Some of these results are doubtful; see the notes after them.", "values": {"host_band_gap_eV": 0.74, "stable_charges": [1, 0], "transition_levels": [{"charges": "+1/0", "above_valence_band_eV": 0.73, "below_conduction_band_eV": 0.01, "kind": "shallow donor"}], "formation_energy_with_fermi_level_at_valence_band_top_eV": {"+1": -0.35, "0": 0.38}, "formation_energy_with_fermi_level_in_mid_gap_eV": 0.02, "growth_for_these_energies": {"favours_the_defect": "most", "chemical_potentials_from_elements_at_0_K_eV": {"Y": -0.18, "Ca": 0.0}, "in_equilibrium_with": ["elemental Ca", "solid Y₅Ge₃ from the Materials Project"]}}, "structure": {"cell": {"a": 7.654, "b": 4.832, "c": 9.015}, "sites": [["Ca", "4c", 0.0188, 0.25, 0.1768], ["Ca", "4c", 0.1531, 0.25, 0.5757], ["Ge", "4c", 0.2536, 0.25, 0.8966]], "relaxed_in": "r²SCAN", "starting_structure": "a calculated one from the Materials Project"}, "ground_state": {"method": "r²SCAN", "program": "our DFT code", "energy_above_hull_meV_per_atom": 0, "magnetic_order": "none"}, "notes_on_the_results": {"notes": ["Aligned by the mean electrostatic potential, HSE06's valence-band top lies 0.06 eV below r²SCAN's, and its conduction-band bottom 0.08 eV above r²SCAN's, whose gap is 0.60 eV with the supercell's settings. Unless it is said below, a deep level stays put while those edges move, so its depth changes by that edge's shift.", "The level (+1/0) is shallow: no deeper state of its electron was found by a search that began in PBEsol, and a hydrogen-like model with a calculated band mass of 0.31 free-electron masses binds it by under 0.01 eV.", "At a charge of +1, it has 4 Ge at 2.90 to 2.93 Å and 7 Ca at 3.55 to 3.66 Å, where Ca had 4 Ge at 2.99 to 3.07 Å and 7 Ca at 3.54 to 3.63 Å.", "At a charge of −1 the extra electrons spread widely from each of the search's usual starting structures that settled in PBEsol, whose conduction band lies too low. So four distorted starting structures were relaxed again at a k-point where that band lies 0.23 eV higher. None gave a settled structure with those electrons localised in the gap. A DX centre isn't ruled out.", "With the Fermi level less than 0.35 eV above the valence-band top its energy is below zero, so it would form until it had pushed the Fermi level back.", "Another form of this crystal is 1 meV per atom lower, so this one may be unstable to a distortion that this supercell can't hold.", "The remaining notes are on the crystal's structure and ground state.", "At its size, the gap in r²SCAN is typically 20 to 40% too narrow, by our tests, and can be under half the real one."]}, "run_times": {"this_property": ["Our DFT code, r²SCAN single point (12 atoms, 45 k-points): 9 s on 4 vCPUs (AMD EPYC).", "Our DFT code, HSE06 single point with band energies (12 atoms, 54 k-points, bands at 3 k-points): 2.9 min on 16 vCPUs (AMD EPYC).", "Our DFT code, r²SCAN single point with band energies (12 atoms, 72 k-points, bands at 4 k-points): 10 s on 4 vCPUs (AMD EPYC).", "Our DFT code, r²SCAN DFPT Γ-point phonons, permittivity and Born charges with their ground state (12 atoms, 120 k-points, further k-points of its own for the field's response): 1.8 min on 16 vCPUs (AMD EPYC).", "pydefect, finite-size charge corrections, 10 runs: 2 s each on 4 vCPUs, summing to 20 s.", "Its runs, timed or not, include those on the perfect crystal, and any on an element, but not those behind its hull of competing phases."]}}